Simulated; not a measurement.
{"formula": "ZnAl2", "space_group": "Pnma", "property": "Bader charges", "method": {"name": "r²SCAN, with Bader's analysis of the density", "program": "our DFT code", "known_error": "In our tests on over 100 crystals, our DFT code's and VASP's mean charges of an element differed by 0.01 e in the median, and by about 0.3 e at most, in perchlorates, where our DFT code's match a calculation with all the electrons."}, "notes": ["Sites are numbered by element in the order of the structure's list, and are given only where an element's atoms differ by 0.05 e or more.", "A Bader charge is not an oxidation state: in a salt it's usually smaller, and in an alloy it also counts how the atoms share the space.", "Our own script averages the atoms' charges, and gives any maximum of the density on a bond between two like atoms of a non-metal or metalloid to those atoms.", "Electrons between the atoms, as in an electride, count as an atom's unless the density has a maximum there."], "caution": "The crystal's structure or ground state is in some doubt; see the notes after the results.", "structure": {"cell": {"a": 5.606, "b": 3.972, "c": 8.395}, "sites": [["Zn", "4c", 0.1273, 0.25, 0.0839], ["Al", "4c", 0.121, 0.25, 0.7533], ["Al", "4c", 0.1267, 0.25, 0.4178]], "relaxed_in": "r²SCAN", "starting_structure": "a calculated one from the Alexandria database"}, "values": {"mean_charges_e": {"Zn": -0.53, "Al": 0.26}, "charges_of_unlike_sites_e": {"Al1": 0.23, "Al2": 0.29}, "mean_basin_volumes_Å3": {"Zn": 17.0, "Al": 14.9}}, "ground_state": {"method": "r²SCAN", "program": "our DFT code", "energy_above_hull_meV_per_atom": 43, "magnetic_order": "none"}, "notes_on_the_results": {"notes": ["The remaining notes are on the crystal's structure and ground state.", "Another structure of this formula, one from the Materials Project in space group P-3m1, lies 17 meV per atom below the crystal."]}, "run_times": {"this_property": ["Our DFT code, r²SCAN single point with Bader charges (12 atoms, 480 k-points): 46 s on 4 vCPUs (Intel Xeon)."]}}